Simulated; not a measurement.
{"formula": "Eu2Pb", "space_group": "Pnma", "property": "Bader charges", "method": {"name": "r²SCAN, with Bader's analysis of the density", "program": "our DFT code", "known_error": "In our tests on over 100 crystals, our DFT code's and VASP's mean charges of an element differed by 0.01 e in the median, and by about 0.3 e at most, in perchlorates, where our DFT code's match a calculation with all the electrons."}, "notes": ["Sites are numbered by element in the order of the structure's list, and are given only where an element's atoms differ by 0.05 e or more.", "A Bader charge is not an oxidation state: in a salt it's usually smaller, and in an alloy it also counts how the atoms share the space.", "Our own script averages the atoms' charges, and gives any maximum of the density on a bond between two like atoms of a non-metal or metalloid to those atoms.", "Electrons between the atoms, as in an electride, count as an atom's unless the density has a maximum there.", "The values leave out spin–orbit coupling.", "The remaining notes are on the crystal's structure and ground state.", "r²SCAN puts Eu's filled 4f levels too high, which narrows the gap of a compound of divalent Eu or closes it, and its volume can be 5% too small.", "r²SCAN can choose the wrong magnetic order in a metal."], "caution": "The crystal's structure or ground state is in some doubt; see the notes after the results.", "structure": {"cell": {"a": 7.462, "b": 5.519, "c": 9.945}, "sites": [["Eu", "4c", 0.0114, 0.25, 0.2151], ["Eu", "4c", 0.2033, 0.25, 0.5842], ["Pb", "4c", 0.2426, 0.25, 0.9112]], "relaxed_in": "r²SCAN", "starting_structure": "a calculated one from the Open Quantum Materials Database"}, "values": {"mean_charges_e": {"Eu": 1.05, "Pb": -2.1}, "charges_of_unlike_sites_e": {"Eu1": 1.02, "Eu2": 1.08}, "mean_basin_volumes_Å3": {"Eu": 25.5, "Pb": 51.3}}, "ground_state": {"method": "r²SCAN", "program": "our DFT code", "energy_above_hull_meV_per_atom": 0, "magnetic_order": "antiferromagnetic"}, "notes_on_the_results": {"notes": ["The remaining notes are on the crystal's structure and ground state.", "Spin–orbit coupling takes the ground state's density of states at the Fermi level from 0.12 to 0.52 per eV per atom. So large a change may come from a sharp peak, and is then unreliable."]}, "run_times": {"this_property": ["Our DFT code, r²SCAN single point with Bader charges (12 atoms, 224 k-points, spin-polarised): 2.7 min on 16 vCPUs (AMD EPYC)."]}}